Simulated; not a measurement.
{"formula": "Y6AgZn3", "space_group": "P2_1/m", "property": "Bader charges", "method": {"name": "r²SCAN, with Bader's analysis of the density", "program": "our DFT code", "known_error": "In our tests on over 100 crystals, our DFT code's and VASP's mean charges of an element differed by 0.01 e in the median, and by about 0.3 e at most, in perchlorates, where our DFT code's match a calculation with all the electrons."}, "notes": ["Sites are numbered by element in the order of the structure's list, and are given only where an element's atoms differ by 0.05 e or more.", "A Bader charge is not an oxidation state: in a salt it's usually smaller, and in an alloy it also counts how the atoms share the space.", "Our own script averages the atoms' charges, and gives any maximum of the density on a bond between two like atoms of a non-metal or metalloid to those atoms.", "Electrons between the atoms, as in an electride, count as an atom's unless the density has a maximum there."], "structure": {"cell": {"a": 9.3, "b": 4.906, "c": 11.581, "beta": 107.73}, "sites": [["Y", "2e", -0.0009, 0.25, 0.3866], ["Y", "2e", 0.2205, 0.25, 0.0134], ["Y", "2e", 0.3548, 0.25, 0.6196], ["Y", "2e", 0.3835, 0.25, 0.3495], ["Y", "2e", 0.6267, 0.25, 0.1468], ["Y", "2e", 0.8564, 0.25, 0.8023], ["Ag", "2e", 0.5749, 0.25, 0.865], ["Zn", "2e", 0.1487, 0.25, 0.7534], ["Zn", "2e", 0.7325, 0.25, 0.5284], ["Zn", "2e", 0.953, 0.25, 0.117]], "relaxed_in": "r²SCAN", "starting_structure": "a calculated one from the Alexandria database"}, "values": {"mean_charges_e": {"Y": 1.33, "Ag": -2.36, "Zn": -1.87}, "charges_of_unlike_sites_e": {"Y1": 1.42, "Y2": 1.38, "Y3": 1.2, "Y4": 1.14, "Y5": 1.49, "Y6": 1.33, "Zn1": -1.69, "Zn2": -2.28, "Zn3": -1.64}, "mean_basin_volumes_Å3": {"Y": 19.6, "Ag": 37.5, "Zn": 32.1}}, "ground_state": {"method": "r²SCAN", "program": "our DFT code", "energy_above_hull_meV_per_atom": 65, "magnetic_order": "none"}, "run_times": {"this_property": ["Our DFT code, r²SCAN single point with Bader charges (20 atoms, 168 k-points): 42 s on 16 vCPUs (Intel Xeon)."]}}